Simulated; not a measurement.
{"formula": "Na3BaSr2Sb3", "space_group": "Amm2", "property": "relaxed structure and formation energy", "method": {"name": "r²SCAN+rVV10", "program": "dft"}, "notes": ["A learned potential took the relaxation's first steps, and DFT finished it. No distortion of lower symmetry was looked for, except any that an order of spins or orbitals brings, so the crystal may be unstable against one.", "The values with spin–orbit coupling rest on a further run, with no atom moved. All the others leave it out.", "The hull is built from a list of measured and predicted phases of these elements, in the same method. Most of those were relaxed by a learned potential and then loosely by DFT, which in a few left the potential's cell as it was.", "A label such as Na1 counts that element's sites, in the structure's order.", "Our list of phases has no other structure of this formula, so none was compared.", "The gap in r²SCAN+rVV10 is typically 20 to 30% too narrow, by our tests.", "With spin–orbit coupling a gap in r²SCAN+rVV10 is usually too narrow, so it needn't be nearer the real one than the gap without."], "structure": {"cell": {"a": 4.913, "b": 14.52, "c": 8.222}, "sites": [["Na", "2a", 0, 0, 0], ["Na", "4d", 0, 0.1205, 0.3606], ["Ba", "2b", 0.5, 0, 0.6646], ["Sr", "4e", 0.5, 0.2083, 0.0353], ["Sb", "2b", 0.5, 0, 0.2338], ["Sb", "4d", 0, 0.1714, 0.7443]], "relaxed_in": "r²SCAN+rVV10", "before_relaxation": {"source": "a calculated one from the Open Quantum Materials Database", "space_group": "Amm2", "cell": {"a": 4.933, "b": 14.594, "c": 8.266}, "sites": [["Na", "2a", 0, 0, 0], ["Na", "4d", 0, 0.1209, 0.3602], ["Ba", "2b", 0.5, 0, 0.6636], ["Sr", "4e", 0.5, 0.2087, 0.0338], ["Sb", "2b", 0.5, 0, 0.2336], ["Sb", "4d", 0, 0.1714, 0.7434]]}}, "values": {"formation_energy_eV_per_atom": -1.041, "energy_above_hull_meV_per_atom": 1, "cohesive_energy_eV_per_atom": 3.03, "band_gap_eV": 1.36, "gap_is_direct": true, "least_direct_gap_eV": 1.36, "density_g_per_cm3": 4.23, "volume_Å3_per_atom": 32.59, "magnetic_order": "none", "formation_energy_with_spin_orbit_eV_per_atom": -1.041, "band_gap_with_spin_orbit_eV": 1.23, "least_direct_gap_with_spin_orbit_eV": 1.23, "dimensions_of_bonding": 3, "is_polar": true, "nearest_neighbours_Å": {"Na–Sb": 3.12, "Sr–Sb": 3.44, "Ba–Sb": 3.54}, "neighbours": {"Na1": "4 Sb (2 at 3.12 and 2 at 3.26 Å), 2 Na at 3.44 Å, 2 Ba at 3.69 Å and 4 Sr at 3.91 Å", "Na2": "4 Sb (1 at 3.17, 2 at 3.19 and 1 at 3.24 Å), 2 Na at 3.44 and 3.50 Å, 4 Sr (2 at 3.78 and 2 at 3.85 Å) and 2 Ba at 3.92 Å", "Ba": "5 Sb (1 at 3.54 and 4 at 3.56 Å), 6 Na (2 at 3.69 and 4 at 3.92 Å) and 4 Sr (2 at 4.29 and 2 at 4.37 Å)", "Sr": "5 Sb (1 at 3.44 and 4 at 3.47 Å), 6 Na (2 at 3.78, 2 at 3.85 and 2 at 3.91 Å), 2 Sr at 4.29 Å and 2 Ba at 4.29 and 4.37 Å", "Sb1": "6 Na (2 at 3.12 and 4 at 3.19 Å), 2 Sr at 3.44 Å and 1 Ba at 3.54 Å", "Sb2": "3 Na (1 at 3.17, 1 at 3.24 and 1 at 3.26 Å), 4 Sr at 3.47 Å and 2 Ba at 3.56 Å"}, "lowest_mixture_of_other_formulas": [{"formula": "NaSrSb", "space_group": "P-62m", "share_of_atoms": 0.667, "formation_energy_eV_per_atom": -1.029, "structure_is_by_analogy": true}, {"formula": "NaBaSb", "space_group": "P-62m", "share_of_atoms": 0.333, "formation_energy_eV_per_atom": -1.067, "structure_is_by_analogy": true}], "energy_above_that_mixture_meV_per_atom": 1}, "notes_on_the_results": {"notes": ["The formation energy is relative to bcc Na, bcc Ba, fcc Sr (ferromagnetic in r²SCAN+rVV10, unlike the real metal; the moments lower that metal by about 8 meV per Sr atom) and rhombohedral Sb.", "No moments survive from a start with parallel spins.", "The band gap is direct, at Γ."], "on_the_method": {"known_error": "On compounds with a large volume per atom in our tests, it missed measured formation enthalpies by 0.06 eV per atom and volumes by 1.7% on average. Its competing phases and elements may have used any of our builds. Put on one zero, their energies agreed within 0.13 meV per atom in nine of ten, but about one magnetic run in fifty ended in another state."}}, "run_times": {"relaxation_and_ground_state": ["The learned potential PET-MAD, first guess at the structure, which DFT may not use (9 atoms): 10 s on 4 vCPUs (Intel Xeon).", "r²SCAN+rVV10 single point, 3 runs (9 atoms): from 8 s (24 k-points) to 18 s (144 k-points) on 4 vCPUs (AMD EPYC), summing to 44 s.", "r²SCAN+rVV10 relaxation (9 atoms, 32 k-points, 4 steps): 16 s on 4 vCPUs (AMD EPYC).", "r²SCAN+rVV10 single point with band energies (9 atoms, 45 k-points, bands at 64 k-points): 10 s on 16 vCPUs (AMD EPYC).", "r²SCAN+rVV10 single point with band energies (9 atoms, 45 k-points, bands at 4 k-points): 10 s on 4 vCPUs (AMD EPYC).", "r²SCAN+rVV10+SOC single point with band energies, 2 runs (9 atoms, 24 k-points): 12 s (bands at 9 k-points) and 15 s (with a search for the band edges over many further k-points) on 16 vCPUs.", "Together these used 15 vCPU-minutes."]}}